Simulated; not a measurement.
{"formula": "C17H9Cl2NO3Pb", "space_group": "P-1", "property": "relaxed structure and formation energy", "method": {"name": "r²SCAN+rVV10", "program": "dft", "known_error": "On molecular and organic crystals with hydrogen in our tests, none with a Hubbard U, it put 14 formation energies 0.1 eV per atom below their measured enthalpies, and made volumes 5% too small, on average. Its competing phases and elements may have used any of our builds. Put on one zero, their energies agreed within 0.13 meV per atom in nine of ten, but about one magnetic run in fifty ended in another state."}, "notes": ["The values with spin–orbit coupling rest on a further run, with no atom moved. All the others leave it out.", "The hull is built from a list of measured and predicted phases of these elements, in the same method. Most of those were relaxed by a learned potential and then loosely by DFT, which in a few left the potential's cell as it was.", "Without spin–orbit coupling, which lowers free atoms of Tl, Pb, Bi and Po, the cohesive energy is too high.", "The formation energy leaves out zero-point energy, which matters with so much hydrogen.", "An organic compound can lie far above the hull and still keep, since its bonds change only over high barriers.", "The groups are judged by their atoms' distances, and leave out bonds to metals.", "A label such as H1 counts that element's sites, in the structure's order.", "The formation energy is relative to N₂ molecules, H₂ molecules, fcc Pb, graphite, O₂ molecules and Cl₂ molecules.", "Our list of phases has no other structure of this formula, so none was compared."], "caution": "Some of these results are doubtful; see the notes after them.", "values": {"formation_energy_eV_per_atom": -0.242, "energy_above_hull_meV_per_atom": 242, "cohesive_energy_eV_per_atom": 5.43, "band_gap_eV": 1.74, "gap_is_direct": false, "least_direct_gap_eV": 1.75, "density_g_per_cm3": 2.48, "volume_Å3_per_atom": 11.22, "magnetic_order": "none", "formation_energy_with_spin_orbit_eV_per_atom": -0.233, "band_gap_with_spin_orbit_eV": 1.74, "least_direct_gap_with_spin_orbit_eV": 1.75, "covalent_groups_of_non_metals_per_formula_unit": {"C17H9NO3": 1}, "dimensions_of_bonding": 1, "is_polar": false, "nearest_neighbours_Å": {"H–C": 1.08, "C–O": 1.24, "N–C": 1.33, "C–C": 1.36, "N–Pb": 2.55, "H–Cl": 2.7}, "neighbours": {"N": "2 C at 1.33 and 1.34 Å (119° apart) and 1 Pb at 2.55 Å", "H1, H2, H3, H4, H5, H6, H7, H8 and H9": "1 C at 1.08 to 1.09 Å", "Pb": "1 N at 2.55 Å, 1 O at 2.62 Å and 4 Cl at 2.74 to 3.07 Å", "C1, C4, C12, C15, C16 and C17": "1 H at 1.08 Å and 2 C at 1.36 to 1.42 Å (C–C–C 116 to 121°)", "C2, C7 and C14": "1 O at 1.24 to 1.35 Å and 2 C at 1.36 to 1.47 Å", "C3": "2 H at 1.09 Å (111° apart) and 2 O at 1.43 and 1.44 Å (O–C–O 107°)", "C5, C8, C9, C11 and C13": "3 C at 1.38 to 1.46 Å", "C6": "1 H at 1.08 Å, 1 N at 1.33 Å and 1 C at 1.38 Å (N–C–C 122°)", "C10": "1 N at 1.34 Å and 2 C at 1.41 and 1.47 Å", "O1 and O2": "2 C at 1.34 to 1.44 Å (107 to 108° apart)", "O3": "1 C at 1.24 Å and 1 Pb at 2.62 Å (C–O–Pb 119°)", "Cl1": "3 H (1 at 2.70, 1 at 2.71 and 1 at 2.73 Å) (bonded to other atoms) and 2 Pb at 2.74 and 2.92 Å (Pb–Cl–Pb 101°)", "Cl2": "2 H at 2.73 and 2.78 Å (bonded to other atoms) and 2 Pb at 2.83 and 3.07 Å (Pb–Cl–Pb 86°)"}, "shortest_distances_of_other_pairs_Å": {"Pb–C": 3.4}, "lowest_mixture_of_other_formulas": [{"formula": "C", "share_of_atoms": 0.515}, {"formula": "H2O", "space_group": "R-3", "share_of_atoms": 0.182, "formation_energy_eV_per_atom": -1.067, "structure_is_from": "the Materials Project"}, {"formula": "NH4Cl", "space_group": "P-43m", "share_of_atoms": 0.182, "formation_energy_eV_per_atom": -0.706, "structure_is_from": "the Materials Project"}, {"formula": "Pb(OH)Cl", "space_group": "C2/m", "share_of_atoms": 0.121, "formation_energy_eV_per_atom": -1.332, "structure_is_from": "the Materials Project"}], "energy_above_that_mixture_meV_per_atom": 242}, "structure": {"cell": {"a": 7.074, "b": 10.049, "c": 11.216, "alpha": 102.84, "beta": 102.18, "gamma": 99.56}, "sites": [["N", "2i", 0.2392, 0.3054, 0.1707], ["H", "2i", 0.036, 0.9217, 0.6254], ["H", "2i", 0.1442, 0.7814, 0.2194], ["H", "2i", 0.1736, 0.5789, 0.0543], ["H", "2i", 0.203, 0.3301, -0.009], ["H", "2i", 0.2575, 0.6203, 0.7247], ["H", "2i", 0.3249, 0.4749, 0.8657], ["H", "2i", 0.302, 0.9764, 0.6584], ["H", "2i", 0.3562, 0.1459, 0.5562], ["H", "2i", 0.3699, 0.2336, 0.7869], ["Pb", "2i", 0.3143, 0.0647, 0.1029], ["C", "2i", 0.1684, 0.7193, 0.2864], ["C", "2i", 0.1732, 0.7682, 0.4102], ["C", "2i", 0.1691, 0.8992, 0.5988], ["C", "2i", 0.188, 0.5181, 0.123], ["C", "2i", 0.1909, 0.5797, 0.2482], ["C", "2i", 0.2088, 0.3816, 0.088], ["C", "2i", 0.1998, 0.6875, 0.4985], ["C", "2i", 0.2208, 0.4981, 0.3371], ["C", "2i", 0.2282, 0.5526, 0.4677], ["C", "2i", 0.2482, 0.362, 0.2922], ["C", "2i", 0.2646, 0.4681, 0.556], ["C", "2i", 0.2762, 0.5165, 0.6854], ["C", "2i", 0.2957, 0.3322, 0.5118], ["C", "2i", 0.2973, 0.2769, 0.3806], ["C", "2i", 0.3137, 0.4323, 0.7661], ["C", "2i", 0.3321, 0.2485, 0.5951], ["C", "2i", 0.3399, 0.2971, 0.7216], ["O", "2i", 0.1518, 0.8954, 0.4688], ["O", "2i", 0.191, 0.7631, 0.6115], ["O", "2i", 0.3422, 0.1629, 0.3445], ["Cl", "2i", 0.0777, 0.0515, 0.8713], ["Cl", "2i", 0.3844, 0.7798, 0.9749]], "relaxed_in": "r²SCAN+rVV10", "before_relaxation": {"source": "a measured one from the Crystallography Open Database", "space_group": "P-1", "cell": {"a": 7.228, "b": 10.332, "c": 11.307, "alpha": 104.48, "beta": 100.48, "gamma": 99.69}, "sites": [["N", "2i", 0.2413, 0.3177, 0.1671], ["H", "2i", 0.0889, 0.9405, 0.6261], ["H", "2i", 0.1856, 0.7837, 0.2334], ["H", "2i", 0.1934, 0.5751, 0.0634], ["H", "2i", 0.21, 0.3512, 0.0021], ["H", "2i", 0.2512, 0.625, 0.7117], ["H", "2i", 0.2941, 0.4889, 0.8421], ["H", "2i", 0.3155, 0.9802, 0.6511], ["H", "2i", 0.3217, 0.1797, 0.5549], ["H", "2i", 0.3225, 0.264, 0.7655], ["Pb", "2i", 0.302, 0.0738, 0.0932], ["C", "2i", 0.1967, 0.73, 0.2882], ["C", "2i", 0.2005, 0.7795, 0.4097], ["C", "2i", 0.2002, 0.9135, 0.599], ["C", "2i", 0.2055, 0.527, 0.1227], ["C", "2i", 0.2105, 0.5921, 0.2471], ["C", "2i", 0.218, 0.3925, 0.0865], ["C", "2i", 0.2192, 0.7026, 0.4966], ["C", "2i", 0.2305, 0.5126, 0.3346], ["C", "2i", 0.2358, 0.5694, 0.4643], ["C", "2i", 0.2483, 0.3769, 0.2885], ["C", "2i", 0.2601, 0.4865, 0.5515], ["C", "2i", 0.2649, 0.5361, 0.6792], ["C", "2i", 0.2806, 0.3508, 0.5059], ["C", "2i", 0.2847, 0.2932, 0.3747], ["C", "2i", 0.2898, 0.4537, 0.7573], ["C", "2i", 0.3062, 0.2685, 0.5863], ["C", "2i", 0.3086, 0.3188, 0.712], ["O", "2i", 0.185, 0.9078, 0.4706], ["O", "2i", 0.2095, 0.7806, 0.6103], ["O", "2i", 0.3178, 0.179, 0.3364], ["Cl", "2i", 0.0726, 0.0599, 0.8727], ["Cl", "2i", 0.3945, 0.7983, 0.9893]]}}, "measured": ["Measured at an unlisted temperature: a = 7.228 Å, b = 10.332 Å, c = 11.307 Å, α = 104.48°, β = 100.48° and γ = 99.69° (Qin et al., Acta Crystallographica E, 2010; COD 2224819). The relaxed volume is 5.5% smaller. In the measured cell, the relaxed fractional coordinates put the farthest atom 0.56 Å from its measured place."], "notes_on_the_results": {"notes": ["DFT reaches this structure both by itself and after a learned potential has taken the relaxation's first steps. No distortion of lower symmetry was looked for, except any that an order of spins or orbitals brings, so the crystal may be unstable against one.", "Its volume ends 5% smaller than in the measured structure from which it began. The calculation leaves out thermal and zero-point expansion.", "Through its 1 N, 1 O and 4 Cl, Pb shares edges with 2 Pb. That count leaves out C.", "The strongest bonds, judged by their lengths, form chains, and the shortest contact between those is H–H at 2.28 Å. Between atoms other than H it is O–O at 3.17 Å.", "No moments survive from a start with parallel spins.", "The band gap is indirect, from the zone-boundary point k = (0, 0.5, 0) to the zone-boundary point k = (0, 0.5, −0.5). At their nearest, the two edges' k-points lie 0.30 Å⁻¹ apart. The least direct gap lies at the zone-boundary point k = (0, 0, 0.5). Here k is in the reciprocal axes of the conventional cell.", "Spin–orbit coupling narrows the gap in r²SCAN+rVV10 little, if at all. In our tests on such compounds of Pb, Bi or Po, that gap was typically 20 to 30% narrower than HSE06's, which may itself be too wide."]}, "run_times": {"relaxation_and_ground_state": ["The learned potential PET-MAD, first guess at the structure, which DFT may not use (66 atoms): 34 s on 4 vCPUs (AMD EPYC).", "r²SCAN+rVV10 single point, 3 runs (66 atoms, 12 k-points): from 9 s to 19 s (spin-polarised) on 16 vCPUs (AMD EPYC), summing to 47 s.", "r²SCAN+rVV10 relaxation, 4 runs (66 atoms): from 19 s (18 k-points, 2 steps) to 52 s (12 k-points, 16 steps) on 16 vCPUs (AMD EPYC), summing to 2.4 min.", "r²SCAN+rVV10 single point with band energies, 2 runs (66 atoms, 18 k-points): 25 s (bands at 37 k-points) and 54 s (bands at 86 k-points) on 16 vCPUs (AMD EPYC).", "r²SCAN+rVV10+SOC single point with band energies (66 atoms, 12 k-points, bands at 12 k-points): 28 s on 16 vCPUs (AMD EPYC).", "Together these used 82 vCPU-minutes."]}}